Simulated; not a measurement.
{"subject": "Segregation of O as an interstitial to the coincidence interface of Al3Sc(111) with N-terminated TiN(111)", "series": ["Guests as interstitials at the coincidence interface of Al3Sc(111) with N-terminated TiN(111), in which the guest changes", "O as an interstitial at the interfaces of Al3Sc (L12), in which the other material or the faces that meet changes"], "method": "Plane-wave PAW r²SCAN, at a cutoff of 540 eV, with no spin–orbit coupling, zero-point energy or entropy. The periodic cell has 156 sites and one guest for every 0.87 nm² of the interface, 10.0 Å from its images. Its size is fixed, and its second interface, whose atoms are held, is 13.0 Å away across the Al3Sc. The learned potential PET-MAD proposed forms at the interface from 58 starts. r²SCAN relaxed 6 of those forms, mostly the likeliest to be lowest. The perfect crystal, in a cell of 108 sites, was searched likewise. Throughout, the perfect crystal included, the guest is an added atom. It may prefer another sort of site, which isn't compared here. A guest beside a vacancy wasn't tried, and a large one may lie lower there. Nor was it tried on the sites of the TiN or inside that, where it may lie lower. Relaxations ran to 0.015 eV/Å, looser than the program's default, on 4 k-points with a Gaussian smearing of 0.25 eV. Each energy is a single point on 27 k-points, at a smearing of 0.15 eV, with a search for lower electronic states, extrapolated to no smearing. In those the program solves a few k-points and interpolates to the rest, which isn't its default, and the search's trials take a coarser mesh. The other cells' meshes are about as dense. The other methods are such single points on r²SCAN's lowest structures, scaled to their own volume of Al3Sc: PBEsol (510 eV, lengths × 0.9961) and RPBE (510 eV, lengths × 1.0128). Neighbours are an element's atoms up to 1.25 times as far as its nearest. A Bader charge is left out where the program warned that the basins are ill-defined. A segregation energy is a form's energy less that of the guest's lowest form in the perfect crystal, so a negative one means that the interface binds it. Whether the guest would dissolve or precipitate isn't tested.", "known_errors": "In our tests on 6 cases at interfaces, twice the area moved the lowest segregation energy by 0.04 eV on average (8% of the mean size, and at most 0.11 eV), and the change in the work of separation by 0.07 eV on average (8% of the mean size, and at most 0.18 eV). Harder searches on other potentials found a form over 0.05 eV lower, in the bulk or at the interface, in none of 20 random cases, and on the faces in 4 of 20. None of those tests had a compound wire or SiO2. An added guest in a conducting compound has many forms. ", "lab_check": "Too few measurements could be compared to pass or fail our segregation energies at interfaces. Against the only one, a loosely measured enthalpy at Al's interface with Al₂O₃, r²SCAN bound the guest too weakly, by 57% of the measured size.", "clean_interface": {"method": "r²SCAN", "surface_cells_of_wire_and_partner": [1, 4], "angle_between_their_shortest_lattice_vectors_deg": 0.0, "wire_strain_percent": 0, "partner_principal_strains_percent": [-3.4, -3.4], "wire_thickness_A": 13.0, "partner_thickness_A": 8.8, "wire_atoms_in_a_full_layer": 12, "wire_atoms_added_at_the_interface": 0, "wires_outer_layers": [{"atoms": 12, "spacing_from_the_partners_first_layer_A": 1.15}], "pairs_across_the_interface": {"Al-N": {"shortest_A": 1.98, "within_2.3_A": {"pairs_per_nm2": 31.1, "mean_A": 1.98}}, "Al-Ti": {"shortest_A": 2.95, "within_3.37_A": {"pairs_per_nm2": 31.1, "mean_A": 2.96}}, "Sc-N": {"shortest_A": 2.16, "within_2.89_A": {"pairs_per_nm2": 10.4, "mean_A": 2.16}}, "Sc-Ti": {"shortest_A": 3.1, "within_3.96_A": {"pairs_per_nm2": 10.4, "mean_A": 3.1}}}, "work_of_separation_J_m2": 4.72, "work_of_parting_one_layer_within_the_wire_J_m2": 2.67, "found_by": "learned potentials' searches over translations and the number of the wire's formula units, with the lowest forms relaxed in r²SCAN. The orientation and termination were chosen, and the interface was kept sharp."}, "in_the_perfect_crystal": [{"form": "interstitial", "r²SCAN": {"nearest_site_of_the_clean_cell_A": 1.7, "guest_to_neighbours_A": {"Al": [1.82, 1.82, 1.82], "Sc": [2.12]}, "guest_Voronoi_volume_A3": 10.5, "largest_move_of_the_host_A": 0.13, "guest_Bader_charge_e": -1.87}}, {"form": "interstitial", "r²SCAN": {"nearest_site_of_the_clean_cell_A": 1.53, "guest_to_neighbours_A": {"Al": [1.76, 1.76], "Sc": [2.21, 2.21]}, "guest_Voronoi_volume_A3": 10.5, "largest_move_of_the_host_A": 0.24, "guest_Bader_charge_e": -1.8, "above_the_lowest_eV": 0.36}}], "at_the_interface": [{"form": "interstitial, 1.4 Å from the plane", "such_places_per_nm2": 10.37, "r²SCAN": {"nearest_site_of_the_clean_cell_A": 1.56, "guest_to_neighbours_A": {"Al": [1.8, 1.84, 1.85], "Sc": [2.07]}, "guest_Voronoi_volume_A3": 10.2, "largest_move_of_the_host_A": 0.25, "segregation_energy_eV": -1.07}}, {"form": "interstitial, 1.3 Å from the plane", "such_places_per_nm2": 3.46, "r²SCAN": {"nearest_site_of_the_clean_cell_A": 1.71, "guest_to_neighbours_A": {"Al": [1.83, 1.83, 1.83], "Sc": [1.96], "N": [2.51, 2.51, 2.51]}, "guest_Voronoi_volume_A3": 9.9, "largest_move_of_the_host_A": 0.25, "guest_Bader_charge_e": -1.76, "segregation_energy_eV": -0.98}}, {"form": "interstitial, 2.1 Å from the plane", "such_places_per_nm2": 10.37, "r²SCAN": {"nearest_site_of_the_clean_cell_A": 1.57, "guest_to_neighbours_A": {"Al": [1.76, 1.89, 1.9], "Sc": [2.19]}, "guest_Voronoi_volume_A3": 10.9, "largest_move_of_the_host_A": 0.19, "segregation_energy_eV": -0.2}}, {"form": "interstitial, 2.4 Å from the plane", "such_places_per_nm2": 10.37, "r²SCAN": {"nearest_site_of_the_clean_cell_A": 1.62, "guest_to_neighbours_A": {"Al": [1.8, 1.8], "Sc": [2.12, 2.17]}, "guest_Voronoi_volume_A3": 10.2, "largest_move_of_the_host_A": 0.2, "guest_Bader_charge_e": -1.78, "segregation_energy_eV": -0.11}}, {"form": "interstitial, 4.7 Å from the plane", "such_places_per_nm2": 10.37, "r²SCAN": {"nearest_site_of_the_clean_cell_A": 1.7, "guest_to_neighbours_A": {"Al": [1.82, 1.82, 1.83], "Sc": [2.12]}, "guest_Voronoi_volume_A3": 10.5, "largest_move_of_the_host_A": 0.14, "guest_Bader_charge_e": -1.87, "segregation_energy_eV": 0.02}}, {"form": "interstitial, 3.4 Å from the plane", "such_places_per_nm2": 3.46, "r²SCAN": {"nearest_site_of_the_clean_cell_A": 1.69, "guest_to_neighbours_A": {"Al": [1.82, 1.82, 1.82], "Sc": [2.12]}, "guest_Voronoi_volume_A3": 10.6, "largest_move_of_the_host_A": 0.14, "guest_Bader_charge_e": -1.88, "segregation_energy_eV": 0.07}}], "lowest_form": {"segregation_energy_eV": {"r²SCAN": -1.07, "PBEsol": -0.92, "RPBE": -0.86}, "agreement": "The methods agree on the sign. In r²SCAN, PBEsol and RPBE the interface binds the guest. They span 0.21 eV, or 20% of the largest."}, "cohesion": {"method": "The cell is parted between its two materials by 13 Å of vacuum, with a dipole correction, and relaxed. The change in the work of separation is the guest's energy on the faces less that in its lowest form at the interface (Rice and Wang's measure), so a positive one strengthens it and a negative one embrittles it. This is ideal brittle parting, with no plasticity, and it matters only as far as the guest gathers there. r²SCAN relaxed 6 forms on the faces, all but one from the potential. The two materials stay joined at the cell's second interface.", "lab_check": "This sort missed its lab check, of the sign of a guest's effect on adhesion. With the guest in the lowest form that counted on either face, r²SCAN (in some cases r²SCAN+rVV10) had the right sign in 12 of 13 cases where it lowers a measured adhesion, and in 6 of 11 where it raises one (3 of 11 before we found values on oxides' faces unsound, and stopped counting them). With the guest kept on the wire's face those were 9 of 13 and 9 of 11. Most of the measurements are loose, and a bare face can be far more reactive than a real one.", "doubts": ["Some of these results are doubtful; see the notes after them."], "with_the_guest_on_the_face_of_the_wire": {"form": "added, 0.8 Å beyond the outermost plane of the face of Al3Sc", "r²SCAN": {"guest_to_neighbours_A": {"Al": [1.82, 1.82], "Sc": [2.03]}, "largest_move_of_the_host_A": 0.11, "guest_Bader_charge_e": -1.7, "change_in_work_function_eV": -0.04, "segregation_energy_eV": -1.69}, "change_in_work_of_separation_eV_per_guest": {"r²SCAN": -0.62, "PBEsol": -0.71, "RPBE": -0.73}, "at_this_coverage": {"r²SCAN": {"J_m2": -0.11, "percent_of_the_clean_work": -2.4}}, "agreement": "The methods agree on the sign. In r²SCAN, PBEsol and RPBE it lowers the work of separation of the interface. They span 0.11 eV, or 15% of the largest."}, "with_the_guest_on_the_face_of_the_other_material": {"form": "added, on an atom of Ti that has come out through the N layer of the face of TiN", "r²SCAN": {"guest_to_neighbours_A": {"Ti": [1.62]}, "largest_move_of_the_host_A": 0.29, "guest_Bader_charge_e": -0.86, "change_in_work_function_eV": 2.89, "segregation_energy_eV": 2.78}, "change_in_work_of_separation_eV_per_guest": {"r²SCAN": 3.86, "PBEsol": 3.89, "RPBE": 2.96}, "at_this_coverage": {"r²SCAN": {"J_m2": 0.71, "percent_of_the_clean_work": 15.1}}, "agreement": "The methods agree on the sign. In r²SCAN, PBEsol and RPBE it raises the work of this parting, which isn't the easiest. They span 0.93 eV, or 24% of the largest."}, "notes_on_the_results": {"doubts": ["Relaxed again without the guest, the host of the form on the TiN ends in another form, 0.33 eV below the clean parted cell in r²SCAN. The guest's energies there count from that host. If it takes that form only once the guest has gone, they're too high by as much.", "The clean Al3Sc parts more easily within itself, so this isn't where the joint would break, and its own atoms may also gain by staying on the other face."]}}, "structure": {"about": "The lowest form at the interface, relaxed in r²SCAN, in Å, from the guest outwards. The interface is normal to z.", "cell": [[8.669, 5.005, 0.0], [-8.669, 5.005, 0.0], [2.89, -1.668, 21.847]], "atoms": "O 0.00 0.00 0.00; Al -0.30 0.16 -1.76; Al 1.24 0.96 0.97; Al -0.22 -1.56 0.96; Sc -1.68 0.96 0.74; N 1.28 -0.74 2.03; N -0.18 1.81 2.06; N -1.66 -0.76 2.06; Al 2.67 0.13 -1.58; Al 1.22 -2.39 -1.57; Al 2.72 -1.58 0.95; Sc 1.26 2.68 -1.58; Sc -1.70 -2.44 -1.57; Ti -0.22 0.12 3.37; Al -1.65 2.64 -1.57; Al -3.12 0.10 -1.57; Al -0.16 3.43 0.91; Al -3.05 -1.59 0.91; N 2.65 1.80 2.07; N -0.24 -3.20 2.07; N -3.14 1.81 2.07; Sc 1.23 -0.72 -3.93; Sc 4.11 0.95 0.72; Sc 1.23 -4.04 0.72; Ti 2.70 0.12 3.37; Ti 1.24 -2.41 3.37; Al -0.20 1.82 -3.96; Al -1.68 -0.75 -3.96; Al 2.64 3.42 0.91; Al -1.65 -4.00 0.92; Ti 1.24 2.62 3.39; Ti -1.65 -2.39 3.39; Ti -1.65 2.61 3.36; Ti -3.09 0.11 3.36; N 4.13 -0.75 2.06; N 2.71 -3.21 2.06; Al -4.55 1.01 0.92; N 1.24 0.94 4.60; N -0.20 -1.55 4.60; N 1.24 4.25 2.05; N -3.07 -3.20 2.05; N -1.65 0.95 4.58; N -4.54 -0.72 1.90; Sc 4.11 -2.38 -1.53; Al 2.68 1.79 -3.94; Al -0.22 -3.23 -3.93; Al -3.11 1.79 -3.92; Al -4.55 -2.37 -1.56; N 2.68 -1.55 4.60; Al 4.12 -0.73 -3.93; N -0.21 3.45 4.59; N -3.10 -1.55 4.59; Al 5.56 0.11 -1.56; Al 5.52 -1.57 0.92; Ti 4.13 -2.39 3.40; Ti 4.13 2.61 3.36; Ti -0.20 -4.89 3.35; Al 1.23 4.29 -3.94; Ti 1.24 -0.72 5.84; Sc -1.67 4.29 -3.91; Sc -4.56 -0.71 -3.91; Ti -0.21 1.78 5.84; Ti -1.65 -0.72 5.84; Al -5.99 0.13 -1.56; N 4.14 0.95 4.58; N 1.24 -4.06 4.58; Al 1.23 0.96 -6.28; Al -0.22 -1.56 -6.28; Ti 5.57 0.12 3.35; N -4.54 0.94 4.59; Sc -1.66 0.95 -6.30; Ti 2.69 1.78 5.84; Ti -0.21 -3.23 5.84; Ti -3.09 1.78 5.83; Ti -5.99 0.11 3.35; Al 2.68 -1.56 -6.28; Al 5.56 1.78 -3.93; N -0.20 0.11 7.08; Al -0.22 3.46 -6.29; Al -3.11 -1.55 -6.29; Ti 4.13 -0.72 5.84; Ti 2.69 -3.23 5.84; N 7.02 -0.72 1.90; Ti 1.24 4.28 5.83; Al -5.99 1.80 -3.93; N 5.58 -1.55 4.59; Ti -4.54 -0.72 5.84; N 2.68 0.11 7.08; N 1.24 -2.38 7.08; Sc 4.12 0.95 -6.30; Al 2.67 3.45 -6.28; N 1.24 2.62 7.10; N -1.65 -2.39 7.10; N -5.98 -1.55 4.59; N -1.65 2.62 7.08; N -3.10 0.11 7.08; Al -3.11 3.45 -6.28; Al -4.55 0.96 -6.28; Ti 5.57 1.78 5.83; N 7.02 0.94 4.59; Ti 1.24 0.95 8.32; Ti -0.21 -1.56 8.32; Ti -1.65 0.95 8.28; N 4.13 -2.39 7.10; Al 8.44 0.11 -1.56; Al -0.22 0.12 -8.65; N -4.54 -2.38 7.08; Ti 2.69 -1.56 8.32; Ti -0.20 3.44 8.32; Ti -3.09 -1.56 8.32; N 5.58 0.11 7.08; Al 2.69 0.12 -8.64; Al 1.23 -2.40 -8.64; Sc 1.23 2.62 -8.66; Sc -1.66 -2.39 -8.66; Ti 7.02 -0.72 5.84; Al -1.66 2.61 -8.64; Al -3.09 0.12 -8.64; N -5.98 0.11 7.08; Ti 4.13 0.95 8.28; Ti 1.24 -4.06 8.28; Ti 2.68 3.44 8.32; Ti -1.65 -4.05 8.32; Al 7.01 0.96 -6.28; Ti -4.54 0.95 8.32; N -0.24 1.76 9.61; N -1.65 -0.69 9.61; Sc -7.44 0.95 -6.30; N 1.24 -0.72 9.76; Al 4.12 2.60 -8.64; Sc -4.55 2.62 -8.66; Ti 5.57 -1.56 8.32; N 2.71 1.76 9.61; N -0.18 -3.24 9.61; N -3.07 1.76 9.61; Al 5.56 0.12 -8.65; N 4.13 -0.69 9.61; N 2.65 -3.24 9.61; Al -6.00 0.12 -8.65; Al -0.25 0.14 10.75; N -4.54 -0.72 9.76; Sc 1.24 -0.72 -10.91; N 8.46 0.11 7.08; Al 2.73 0.14 10.75; Al 1.24 -2.44 10.75; Al -3.05 0.14 10.75; N 5.54 1.76 9.61; N 1.24 -5.69 9.61; Al 4.13 2.56 10.75; Al -0.16 -4.87 10.75; Sc -1.65 4.28 -10.91; Sc -4.54 -0.72 -10.91; N 7.02 -0.72 9.76; Al 5.53 0.14 10.75; Al 2.64 -4.87 10.75; Al -8.87 0.12 -8.64; Al 7.02 -2.44 10.75"}, "run_times": ["relaxations with the learned potential PET-MAD, which propose the guest's sites, 4 runs (108 to 156 atoms): 140 to 170 s each on 16 vCPUs (AMD EPYC).", "r²SCAN relaxation, 20 runs (108 to 157 atoms): 58 to 1,866 s each on 8 vCPUs (AMD EPYC, Intel Xeon).", "r²SCAN single point, with a search for lower electronic states, in the DFT code, 3 runs (108 to 109 atoms): 312 to 493 s each on 8 vCPUs (AMD EPYC).", "PBEsol stresses of the perfect crystal, for its lattice, in the DFT code (4 atoms): 5 s on 16 vCPUs (AMD EPYC).", "PBEsol single point, with a search for lower electronic states, in the DFT code, 2 runs (108 to 109 atoms): 144 to 146 s each on 8 vCPUs (AMD EPYC).", "RPBE stresses of the perfect crystal, for its lattice, in the DFT code (4 atoms): 5 s on 16 vCPUs (AMD EPYC).", "RPBE single point, with a search for lower electronic states, in the DFT code, 2 runs (108 to 109 atoms): 130 to 171 s each on 8 vCPUs (AMD EPYC).", "r²SCAN single point, with a search for lower electronic states, in the DFT code, 12 runs (156 to 157 atoms): 387 to 2,370 s each on 16 vCPUs (AMD EPYC, Intel Xeon, Intel Xeon 6975P-C).", "PBEsol single point, with a search for lower electronic states, in the DFT code, 7 runs (156 to 157 atoms): 359 to 1,979 s each on 16 vCPUs (AMD EPYC, Intel Xeon, Intel Xeon Platinum 8488C).", "RPBE single point, with a search for lower electronic states, in the DFT code, 7 runs (156 to 157 atoms): 492 to 1,987 s each on 16 vCPUs (AMD EPYC 9755, Intel Xeon)."]}